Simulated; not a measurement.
{"formula": "AgScO2", "space_group": "R-3m", "property": "point defect", "of": {"defect": "Yb on Ag's site"}, "method": {"name": "r²SCAN supercell at one k-point, searched from several starting structures in PBEsol, corrected for its size, and set against HSE06's band edges", "program": "VASP 6.6.1, with our DFT code for the band edges and the permittivity, and pydefect 0.10.1 for the correction", "known_error": "Levels of a 4f shell weren't checked against measurement, but in r²SCAN Eu's lay 1.1 and 2.9 eV nearer the valence band, in two crystals, than an empirical model of spectra puts them; formation energies were 0.5 eV off for Schottky and Frenkel pairs, nearly all in halides, and a like calculation of neutral oxygen vacancies was 0.8 eV off."}, "notes": ["Charges from +2 to −1 were calculated, in a supercell of 64 atoms whose images lie 9.7 Å apart. There, at one mean-value k-point, away from Γ, VASP relaxed twelve defect structures with PBEsol, and then, with r²SCAN, the best at each charge that the defect held. A relaxation stops, often at its first step in the second functional, once it is predicted to gain under 4 meV more in the first or 8 meV in the second, and that gain is counted. One that runs out of steps may have up to 50 meV left. The size correction (after Kumagai and Oba) uses a static permittivity of 8.4 to 14.1 by axis.", "Only the nearest neighbours are listed, so longer bonds may be left out.", "The remaining notes are on the crystal's structure and ground state.", "r²SCAN puts Cu's and Ag's filled d levels too high, so such a compound's gap is typically 0.8 to 1.5 eV too narrow, and can close."], "caution": "Some of these results are doubtful; see the notes after them.", "structure": {"cell": {"a": 3.204, "c": 18.604}, "sites": [["Ag", "3a", 0, 0, 0], ["Sc", "3b", 0, 0, 0.5], ["O", "6c", 0, 0, 0.1116]], "relaxed_in": "r²SCAN", "starting_structure": "a calculated one from the Materials Project"}, "values": {"stable_charges": null, "transition_levels": null, "formation_energy_with_fermi_level_at_valence_band_top_eV": null, "formation_energy_with_fermi_level_in_mid_gap_eV": null}, "ground_state": {"method": "r²SCAN", "program": "our DFT code", "energy_above_hull_meV_per_atom": 0, "magnetic_order": "none"}, "notes_on_the_results": {"notes": ["The band edges are HSE06's, by our DFT code, 3.5 eV apart. Aligned by the mean electrostatic potential, HSE06's valence-band top lies 0.61 eV below r²SCAN's, and its conduction-band bottom 0.39 eV above r²SCAN's, whose gap is 2.51 eV with the supercell's settings. Unless it is said below, a deep level stays put while those edges move, so its depth changes by that edge's shift.", "The defect's levels aren't settled, since at a charge of +2, +1, 0 and −1 a run didn't finish or didn't settle.", "The study goes on without counting those runs of the defect, so none of the numbers below is settled. That leaves no calculated state at a charge of +2 and 0, though one there may be stable. It may lie far lower, so any formation energy below may be far too high, and any charge beyond those that were calculated is a guess. As the Fermi level rises through the gap, the defect's charge goes from +1 to −1. (+1/−1) isn't settled: at a charge of 0, a state that holds its electron may be missing. Whatever that state's energy, the charges +1 and −1 cross 3.03 eV above the valence-band top and 0.48 eV below the conduction-band bottom, so the donor level is at least that deep. The charge of −1 may not be stable at all, since the state at a charge of 0 may lie lower.", "At a charge of +1, it has 2 O at 2.17 Å, where Ag had 2 O at 2.08 Å, and lies 0.6 Å off the site. At a charge of −1, it has 2 O at 2.18 Å, where Ag had 2 O at 2.08 Å.", "Formation energy, not settled: 4.53 eV with the Fermi level in mid-gap (2.78 eV at the valence-band top and 5.33 eV at the conduction-band bottom), with chemical potentials, counted from the elements at 0 K, of −7.63 eV for Yb and 0.00 eV for Ag, in equilibrium with elemental Ag, solid Sc₂O₃ from the Materials Project and solid Yb₂O₃ from the Materials Project. By these energies the crystal can't form from O₂ at 1000 K and 1 bar (−1.10 eV for O), so the growth that needs the least of that gas is taken, whether or not it is the best.", "At a charge of +2, +1, 0 and −1 at least one starting structure didn't settle, or rearranged the whole cell, and is left out. Where Yb has a partly filled d or f shell, its levels are less sure, since r²SCAN misplaces such a shell. Spin–orbit coupling is left out, though it is strong in the f shell of Yb. Not every starting structure settled in the search for a distortion that traps an electron at a charge of +1, so a lower state at a charge of 0 may have been missed.", "These further numbers aren't settled. With a calculated band mass of 0.6 free-electron masses, a hydrogen-like model would bind the electron at a charge of 0 by roughly 0.058 eV."]}, "run_times": {"this_property": ["Our DFT code, r²SCAN single point (4 atoms, 196 k-points): 5 s on 4 vCPUs (AMD EPYC).", "Our DFT code, HSE06 single point with band energies, 2 runs (4 atoms, 196 k-points): 13 s (bands at 1 k-point) and 21 s (bands at 2 k-points) on 16 vCPUs (AMD EPYC).", "Our DFT code, r²SCAN single point with band energies (4 atoms, 432 k-points, bands at 4 k-points): 6 s on 4 vCPUs (AMD EPYC).", "Our DFT code, r²SCAN DFPT Γ-point phonons, permittivity and Born charges with their ground state (4 atoms, 196 k-points, further k-points of its own for the field's response): 20 s on 4 vCPUs (AMD EPYC).", "pydefect, finite-size charge corrections, 4 runs: 2 to 3 s each on 4 vCPUs (AMD EPYC), summing to 10 s.", "Its runs, timed or not, include those on the perfect crystal, and any on an element, but not those behind its hull of competing phases."]}}